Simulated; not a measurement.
{"material": "amorphous Hf₆₂La₃₈ oxide", "family": "amorphous high-κ oxides", "design": {"base": "Hf", "second": "La", "second_percent": 38, "third": null, "third_percent": 0, "fourth": null, "fourth_percent": 0, "nitrogen": 0}, "nominal_atomic_percent": {"Hf": 22.06, "La": 13.52, "O": 64.41}, "method": "One cell of this glass, which learned potentials quenched from the melt and DFT then relaxed. One cell's values scatter about the glass's. Springs kept the hot anions from pairing. So fast a quench leaves more disorder than a real glass has, and the composition may really crystallise or unmix. VASP then calculated the cells in r²SCAN+rVV10 at one k-point, without spin. A cell counts as relaxed if no force is over 0.15 eV/Å. A learned potential proposes how the ions follow a strain or a field, and directions in which it slides are pinned. That can leave one cell's modulus a fifth too high. The moduli are Voigt's averages, an upper bound. Neighbours are counted within 1.32 times the cation's usual distance to its three nearest anions, and their means are over the cations. The mean bond length averages each kind of bond's median. The formation energy is from the elements' crystals and molecules, whose runs had their own cutoff and k-meshes, with no correction. The electrons' responses are plain r²SCAN's. The spectrum is of independent electrons on a finer mesh, with the empty bands raised by HSE06's shift. Tauc's line is fitted where α is 30,000 to 200,000 per cm, and no gap is given where it ends well below the cells' lowest transitions. The index is at 633 nm, from ε∞ in a finite field, with that spectrum's dispersion.", "check_against_measurements": {"summary": "Against measurements on dense films and bulk glasses of oxides and oxynitrides, this method's mean error, and its root-mean-square error in a change, were: density 1% low and 5% (45 cases); Young's modulus 18% low and 21% (29 cases); index 1% high and 3% (34 cases); dielectric constant κ 3% low and 37% (76 cases); Tauc gap 13% low and 23% (31 cases, and 1 with no value). Over amorphous materials of all sorts, they were 1% high and 2% for 50 bond lengths, and 1% high and 13% for 53 coordination numbers. No formation energy or thermal conductivity was compared.", "properties": {"density": {"bar": "met", "least_change_taken_as_resolved": "12%"}, "Young's modulus": {"bar": "missed, with an error in a change of 21% (23% among films), against a bar of 11% and 64% for predicting no change", "least_change_taken_as_resolved": "26%"}, "refractive index": {"bar": "missed, with an error in a change of 4.1% among films, against a bar of 3.5% and 19% for predicting no change", "least_change_taken_as_resolved": "7%"}, "dielectric constant κ": {"bar": "missed, with an error in a change of 37% (45% among films), against a bar of 15% and 90% for predicting no change", "least_change_taken_as_resolved": "57%"}, "Tauc gap": {"bar": "missed, with an error in a change of 23%, against a bar of 9% and 39% for predicting no change", "least_change_taken_as_resolved": "26%"}, "mean bond length": {"bar": "missed, with an error in a change of 2.7% among films, against a bar of 2% and 22% for predicting no change", "least_change_taken_as_resolved": "4%"}, "mean coordination number": {"bar": "missed, with an error in a change of 13% (15% among films), against a bar of 10% and 69% for predicting no change", "least_change_taken_as_resolved": "17%"}}}, "known_limit": "In the comparison with measurements, five of nine films with much La or Zr had a calculated κ of 1.6 to 1.8 times the measured one, though two of LaLuO₃ had a third too little. So a rise in κ that comes from adding either may not be real.", "atoms_in_the_cell": {"Hf": 23, "La": 14, "O": 67}, "density_g_per_cm3": 8.039, "youngs_modulus_gpa": 109.157, "mean_coordination": 6.351, "mean_bond_length_angstrom": 2.248, "formation_energy_ev_per_atom": -3.752, "bulk_modulus_gpa": 98.978, "shear_modulus_gpa": 41.467, "failures": [], "structure_from_the_learned_potential": {"cubic_cell_side_angstrom": 11.398, "positions_angstrom": {"Hf": [[1.873, 11.139, 3.738], [5.849, 1.272, 10.515], [2.677, 2.336, 5.436], [5.642, 2.238, 6.775], [4.798, 8.857, 3.119], [7.123, 7.392, 9.552], [4.173, 7.293, 0.179], [10.711, 0.488, 5.912], [0.991, 6.049, 10.915], [6.665, 9.957, 0.748], [7.169, 4.717, 0.86], [10.17, 3.719, 10.728], [4.083, 10.693, 6.258], [10.581, 0.66, 9.858], [1.765, 7.955, 2.425], [1.029, 9.635, 11.176], [7.529, 7.253, 3.494], [2.236, 7.858, 5.646], [7.387, 10.974, 4.438], [10.465, 9.595, 3.627], [7.073, 4.165, 8.753], [4.41, 9.846, 9.648], [4.229, 3.969, 0.105]], "La": [[4.053, 5.092, 3.535], [1.618, 2.171, 0.692], [11.103, 4.039, 7.445], [2.251, 1.448, 8.792], [9.738, 7.545, 0.699], [0.227, 4.799, 3.317], [5.856, 7.482, 6.357], [3.187, 5.079, 8.282], [0.43, 9.168, 8.126], [9.614, 7.309, 6.04], [7.615, 10.857, 8.016], [8.524, 3.682, 4.829], [9.082, 1.43, 1.967], [5.113, 1.545, 2.754]], "O": [[6.544, 8.334, 2.052], [8.03, 8.286, 7.991], [2.027, 3.26, 7.118], [3.779, 7.282, 2.195], [9.973, 3.243, 3.102], [5.114, 9.703, 7.751], [8.682, 0.101, 5.891], [5.145, 7.785, 9.771], [7.837, 8.601, 11.1], [3.083, 4.109, 1.687], [6.009, 0.169, 5.942], [0.53, 4.162, 0.364], [6.879, 0.61, 0.809], [5.835, 10.626, 2.907], [2.99, 9.754, 2.61], [0.003, 2.531, 9.339], [4.468, 1.949, 0.545], [8.597, 3.376, 0.522], [7.27, 8.916, 4.868], [0.145, 9.326, 1.678], [10.589, 1.716, 0.238], [6.155, 3.421, 10.539], [4.632, 2.944, 5.022], [6.336, 10.571, 10.15], [2.057, 3.826, 4.33], [0.631, 7.363, 6.68], [8.694, 0.692, 9.565], [7.589, 5.694, 10.432], [4.12, 0.409, 9.818], [9.105, 3.984, 8.929], [11.123, 0.12, 3.775], [5.948, 3.79, 2.18], [10.247, 5.744, 10.929], [8.17, 5.986, 2.03], [7.328, 3.349, 6.808], [0.45, 6.578, 1.677], [1.355, 0.801, 5.551], [5.348, 5.725, 0.531], [5.535, 6.966, 4.034], [3.597, 6.65, 6.506], [4.197, 8.987, 5.05], [7.772, 6.133, 5.175], [0.971, 5.369, 9.027], [10.685, 10.085, 10.257], [8.735, 10.455, 2.874], [10.387, 5.185, 5.391], [1.091, 9.049, 4.104], [6.544, 5.976, 8.097], [0.202, 7.865, 10.331], [11.224, 0.098, 7.878], [2.987, 3.205, 10.106], [1.295, 0.234, 10.777], [7.383, 1.517, 3.72], [10.428, 9.593, 5.672], [3.772, 1.184, 7.028], [9.581, 7.749, 3.587], [2.231, 7.993, 0.376], [2.319, 9.673, 6.703], [2.053, 6.639, 3.997], [4.746, 9.365, 0.387], [2.213, 1.279, 2.641], [5.025, 3.704, 7.977], [3.637, 0.348, 4.548], [3.125, 5.785, 10.66], [10.274, 2.386, 6.012], [6.357, 1.464, 8.534], [2.406, 9.511, 9.56]]}}, "structure_relaxed_by_dft": {"cubic_cell_side_angstrom": 11.373, "positions_angstrom": {"Hf": [[1.866, 11.113, 3.733], [5.847, 1.279, 10.492], [2.669, 2.313, 5.397], [5.621, 2.241, 6.758], [4.784, 8.839, 3.098], [7.128, 7.385, 9.527], [4.173, 7.278, 0.171], [10.683, 0.466, 5.901], [0.994, 6.024, 10.9], [6.668, 9.95, 0.763], [7.161, 4.705, 0.86], [10.162, 3.7, 10.696], [4.086, 10.661, 6.243], [10.541, 0.634, 9.858], [1.763, 7.929, 2.421], [1.031, 9.605, 11.16], [7.507, 7.233, 3.479], [2.235, 7.847, 5.635], [7.366, 10.95, 4.424], [10.448, 9.572, 3.608], [7.06, 4.164, 8.729], [4.414, 9.83, 9.64], [4.217, 3.974, 0.061]], "La": [[4.038, 5.074, 3.537], [1.633, 2.157, 0.693], [11.064, 4.024, 7.408], [2.222, 1.423, 8.747], [9.718, 7.534, 0.686], [0.226, 4.774, 3.289], [5.843, 7.467, 6.342], [3.151, 5.067, 8.24], [0.442, 9.126, 8.125], [9.587, 7.306, 6.031], [7.585, 10.841, 7.988], [8.475, 3.688, 4.805], [9.056, 1.426, 1.956], [5.118, 1.573, 2.744]], "O": [[6.531, 8.314, 2.037], [8.044, 8.289, 7.965], [2.014, 3.248, 7.085], [3.768, 7.262, 2.185], [9.933, 3.231, 3.09], [5.129, 9.682, 7.735], [8.663, 0.067, 5.882], [5.156, 7.773, 9.75], [7.817, 8.586, 11.079], [3.098, 4.096, 1.67], [6.003, 0.172, 5.937], [0.53, 4.149, 0.391], [6.866, 0.638, 0.829], [5.823, 10.608, 2.9], [2.969, 9.743, 2.579], [11.363, 2.511, 9.323], [4.457, 1.955, 0.538], [8.573, 3.358, 0.494], [7.236, 8.902, 4.844], [0.144, 9.3, 1.691], [10.582, 1.71, 0.251], [6.14, 3.429, 10.526], [4.624, 2.942, 4.996], [6.324, 10.562, 10.149], [2.051, 3.827, 4.321], [0.644, 7.326, 6.686], [8.648, 0.692, 9.591], [7.57, 5.688, 10.413], [4.118, 0.419, 9.779], [9.09, 3.989, 8.907], [11.09, 0.123, 3.771], [5.983, 3.805, 2.237], [10.235, 5.729, 10.892], [8.169, 5.981, 2.014], [7.307, 3.351, 6.789], [0.45, 6.556, 1.667], [1.353, 0.77, 5.561], [5.338, 5.708, 0.535], [5.514, 6.956, 4.014], [3.597, 6.632, 6.478], [4.162, 8.973, 5.024], [7.732, 6.122, 5.163], [0.947, 5.332, 9.019], [10.633, 10.047, 10.298], [8.708, 10.431, 2.849], [10.354, 5.17, 5.374], [1.101, 9.034, 4.108], [6.562, 5.976, 8.064], [0.218, 7.845, 10.293], [11.169, 0.071, 7.884], [2.955, 3.186, 10.072], [1.284, 0.22, 10.744], [7.376, 1.526, 3.732], [10.426, 9.563, 5.66], [3.769, 1.184, 7.001], [9.55, 7.742, 3.575], [2.225, 7.956, 0.367], [2.325, 9.656, 6.709], [2.045, 6.625, 3.989], [4.739, 9.345, 0.396], [2.181, 1.327, 2.688], [5.01, 3.707, 7.971], [3.63, 0.347, 4.537], [3.125, 5.77, 10.615], [10.231, 2.359, 6.008], [6.351, 1.485, 8.515], [2.416, 9.488, 9.548]]}}, "run_times": ["melt and quench on the learned potential PET-MAD-S 1.6 (with VASP's single points, to correct its pressure), 4 runs (101 to 104 atoms): 6,205 to 7,041 s each on 4 vCPUs (AMD EPYC).", "r²SCAN+rVV10 relaxation in VASP, 6 runs (101 to 104 atoms): 483 to 1,782 s each on 16 vCPUs (AMD EPYC, Intel Xeon).", "r²SCAN response to a field in VASP, 4 runs (101 to 104 atoms): 1,799 to 3,819 s each on 16 vCPUs (AMD EPYC, Intel Xeon).", "r²SCAN+rVV10 force constants in VASP, 4 runs (101 to 104 atoms): 1,276 to 2,203 s each on 16 vCPUs (AMD EPYC, Intel Xeon).", "r²SCAN+rVV10 elastic constants in VASP, 6 runs (101 to 104 atoms): 1,831 to 4,080 s each on 16 vCPUs (AMD EPYC, Intel Xeon).", "HSE06 levels in VASP, 4 runs (101 to 104 atoms): 395 to 624 s each on 16 vCPUs (AMD EPYC, Intel Xeon).", "r²SCAN optical spectrum in VASP, 4 runs (101 to 104 atoms): 821 to 1,471 s each on 16 vCPUs (AMD EPYC, Intel Xeon).", "melt and quench on the learned potential PET-MAD-S 1.6, 2 runs (104 atoms): 5,482 to 7,684 s each on 4 vCPUs (AMD EPYC, Intel Xeon)."]}